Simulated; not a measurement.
{"formula": "Ba2IrSbN", "space_group": "P4/mmm", "property": "orbital make-up of the electronic states", "method": {"name": "r²SCAN+rVV10, with Löwdin's projections of the states", "program": "our DFT code", "known_error": "In our tests on 61 crystals, our DFT code and VASP agreed within 0.05 eV on a centre and 1 point on a share nine times in ten, but another choice of orbitals often changes a share by 10 to 60% of itself, and typically moves a centre by 0.1 eV, or by 0.3 for an early metal's d and 0.7 for a metal's p."}, "notes": ["Our DFT code projects the states on free atoms' orbitals, made orthogonal by Löwdin's method, and our own script averages over energy, so counts and shares are approximate.", "A shell's centre is the mean energy of the middle 80% of its filled states, over all its element's atoms, and its marks are the means around their 10% and 90% points. Its count includes its share of the bonds, so a formally empty shell has one too.", "What a shell has below the lowest energy that is counted, as in the 2s bands of N, O and F, is left out, so its count can be short.", "Energies are from the Fermi level, and states are counted down to −12 eV, or −17 for Ba 5p and Sb 5s. A shell may have gaps between its marks, so its centre is a mean and needn't be a level. Weight in a distant band can pull a mark far out, and the centre too.", "Densities of states are of both spins, and are converged to about 5%, except beside narrow peaks and in dips. Those at the Fermi level are averaged over about 0.1 eV, so beside a steep edge they take in its tail.", "The rest of the states lies in shells that aren't named, such as most elements' outer s, or in no orbital, as between the atoms. Most metals' empty p shells aren't projected on, so their neighbours' counts and shares take in part of that weight.", "The empty d shell of Ba is projected on for the shares, and not for the counts.", "The d shell of Ba is wide enough to take in part of the neighbours' states, so its weight at the Fermi level can be too high.", "These states are calculated without spin–orbit coupling, which would split Ba 5p, Ir 5d and Sb 5p."], "values": {"filled_shells": {"Ba 5p": {"electrons_per_atom": 6.0, "centre_eV": -13.5, "lower_mark_eV": -14.1, "upper_mark_eV": -13.0}, "Ir 5d": {"electrons_per_atom": 7.6, "centre_eV": -2.41, "lower_mark_eV": -5.7, "upper_mark_eV": -1.0}, "Sb 5s": {"electrons_per_atom": 1.8, "centre_eV": -8.42, "lower_mark_eV": -9.3, "upper_mark_eV": -7.5}, "Sb 5p": {"electrons_per_atom": 4.4, "centre_eV": -1.54, "lower_mark_eV": -2.7, "upper_mark_eV": -0.5}, "N 2p": {"electrons_per_atom": 4.1, "centre_eV": -4.68, "lower_mark_eV": -7.3, "upper_mark_eV": -2.1}}, "states_at_the_fermi_level_per_eV_per_atom": 0.3, "mean_states_per_eV_per_atom_in_ranges_from_the_fermi_level": {"−1.5 to 0 eV": 0.63, "−0.3 to 0 eV": 0.19, "0 to 0.3 eV": 0.32, "0 to 1.5 eV": 0.31}, "shares_at_the_fermi_level_percent": {"Ir 5d": 32, "Sb 5p": 31, "N 2p": 16, "Ba 5d": 15, "Sb 5s": 1, "the rest": 6}, "states_at_the_fermi_level_per_eV_per_atom_of_its_element": {"Ba 5d": 0.11, "Ir 5d": 0.48, "Sb 5s": 0.014, "Sb 5p": 0.46, "N 2p": 0.24}}, "structure": {"cell": {"a": 6.064, "c": 3.709}, "sites": [["Ba", "2e", 0, 0.5, 0.5], ["Ir", "1a", 0, 0, 0], ["Sb", "1c", 0.5, 0.5, 0], ["N", "1b", 0, 0, 0.5]], "relaxed_in": "r²SCAN+rVV10", "starting_structure": "a calculated one from the Alexandria database"}, "ground_state": {"method": "r²SCAN+rVV10", "program": "our DFT code", "energy_above_hull_meV_per_atom": 70, "magnetic_order": "none"}, "notes_on_the_results": {"notes": ["Within 1.5 eV of the Fermi level the density of states, per eV and atom and averaged over about 0.1 eV, is highest (1.03) at the lower end of that range. Within 1.5 eV of the Fermi level it is lowest (0.16) at −0.15 eV."]}, "run_times": {"this_property": ["Our DFT code, r²SCAN+rVV10 single point with density of states, 2 runs (5 atoms, 360 k-points, 2,178-point k-mesh for the density of states): 19 to 28 s each on 4 vCPUs (AMD EPYC).", "Of these, the runs added for the analysis of the shells (methods run: r²SCAN+rVV10) used 76 vCPU-seconds.", "Of these, the runs added for the analysis of the Fermi level (methods run: r²SCAN+rVV10) used 1.9 vCPU-minutes.", "A calculation may also rest on runs that weren't added for it."]}}